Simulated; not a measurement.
{"formula": "Nb2V3Pt", "space_group": "P6_3/mmc", "property": "electric field gradients and quadrupole couplings", "method": {"name": "r²SCAN", "program": "dft", "known_error": "These runs use's own PAW data, which differ from the ground state's."}, "notes": ["The gradients are for atoms at rest. Vzz is the tensor's principal value of largest size. A coupling is the size of eQVzz/h, for the isotope's tabulated quadrupole moment Q (Stone, IAEA, INDC(NDS)-0833, 2021).", "Spin–orbit coupling is left out, which can move the gradients at and beside Pt. In our tests it moved some heavy elements' by next to nothing, and Bi's in Bi₂Se₃ by over half.", "We haven't compared a gradient at Pt with measurement, so the known error doesn't cover it."], "caution": "Some of these results are doubtful; see the notes after them.", "structure": {"cell": {"a": 5.008, "c": 8.448}, "sites": [["Nb", "4f", "1/3", "2/3", 0.0585], ["V", "6h", 0.826, 0.652, 0.25], ["Pt", "2a", 0, 0, 0]], "relaxed_in": "r²SCAN", "starting_structure": "a guess, made by putting other elements into another crystal's structure, and relaxing or resizing it with learned potentials"}, "values": {"sites": {"Nb": {"Vzz_1e21_V_per_m2": -1.08, "asymmetry": 0.0, "isotope": "93Nb", "quadrupole_coupling_size_MHz": 8.34, "highest_NQR_line_MHz": 1.39}, "V": {"Vzz_1e21_V_per_m2": -2.49, "asymmetry": 0.44, "isotope": "51V", "quadrupole_coupling_size_MHz": 3.12, "highest_NQR_line_MHz": 0.657}, "Pt": {"Vzz_1e21_V_per_m2": -5.45, "asymmetry": 0.0, "Vzz_axis": "along c"}}}, "ground_state": {"method": "r²SCAN", "program": "dft", "energy_above_hull_meV_per_atom": 10, "magnetic_order": "none"}, "notes_on_the_results": {"notes": ["By Löwdin's projections in the DFT code, Pt's d orbitals hold 8.76 electrons, and dxy + dx²−y² − (dxz + dyz)/2 − dz² is +0.02, with z along the axis of Vzz. These counts move charge from anions to cations, so they compare only between sites with like neighbours, and to about 0.03 electron. A positive imbalance makes Vzz more positive, but uneven p orbitals, which aren't counted, often outweigh it.", "The gradient at Pt is what is left of large parts that cancel.", "At Nb and V, a coarser mesh of k-points may change the gradient by up to a quarter, or by 0.04 × 10²¹ V/m² where it is small."]}, "run_times": {"this_property": ["r²SCAN single point with electric field gradients (12 atoms, 1,352 k-points): 64 s on 4 vCPUs (Intel Xeon).", "r²SCAN single point with electric field gradients on a coarser k-mesh as a check (12 atoms, 600 k-points): 32 s on 4 vCPUs (Intel Xeon).", "r²SCAN single point (12 atoms, 600 k-points): 23 s on 4 vCPUs (AMD EPYC).", "Together these used 7.9 vCPU-minutes."]}}